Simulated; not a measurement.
{"formula": "Ca3Si2N2", "space_group": "P2_1/m", "property": "optical response and colour of a metal", "method": {"name": "r²SCAN", "program": "dft", "known_error": "In our tests on 21 metals, its reflectance near 633 nm missed the measured one by 4 percentage points in the median, but by 19 to 28 in copper, TiN and AuAl₂, and in an earlier test by 38 in VN."}, "notes": ["The spectrum is that of independent particles, without local fields or spin–orbit coupling. The free electrons' damping isn't calculated, but taken as 0.1 eV. The transitions between bands are smeared by 0.1 eV, and their lifetimes, which would smooth peaks and dips, are left out.", "A reflectance is a flat surface's at normal incidence, and the colour is that of its mirror reflection in daylight. They and ε are means over polarisations. The film is free-standing and has that mean ε, and the sunlight is AM1.5G. The sphere is far smaller than the wavelength, and a value for a range is a mean over photon energy.", "The lowest plasmon is taken as the first energy at which ε₁ rises through zero with an ε₂ under 2, or under 5 if that zero is sharp. The strongest peak of energy loss can lie far higher."], "caution": "Some of these results are doubtful; see the notes after them.", "values": {"unscreened_plasma_energy_of_free_electrons_eV": 2.52, "least_unscreened_plasma_energy_over_polarisations_eV": 0.61, "polarisation_of_plasmon_and_onset": "in the direction in which the crystal conducts best", "lowest_plasmon_eV": 1.44, "interband_onset_eV": null, "width_of_clear_window_above_plasmon_eV": 0.0, "reflectance_percent": {"450 nm": 30, "550 nm": 30, "633 nm": 27, "650 nm": 26}, "permittivity_at_633_nm": {"ε1": 8.8, "ε2": 3.4}, "interband_ε2": {"0.5 eV": 4.1, "0.75 eV": 1.5, "1 eV": 1.2, "1.25 eV": 1.4, "1.5 eV": 1.8, "2 eV": 3.8, "3 eV": 5.9, "5 eV": 6.1}, "colour_CIELAB": {"L*": 61, "a*": -2, "b*": -1, "C*": 2}, "sunlight_absorbed_by_an_opaque_piece_percent": 69, "daylight_through_a_10_nm_film_percent": 57, "width_of_hyperbolic_range_eV": 1.02, "absorption_of_a_small_sphere_in_water_um2_per_um3": {"400 to 700 nm": 10, "700 to 1350 nm": 8.4}, "mean_interband_ε2_from_800_to_2500_nm": 1.7}, "structure": {"cell": {"a": 8.435, "b": 3.665, "c": 9.059, "beta": 112.24}, "sites": [["Ca", "2e", 0.0243, 0.25, 0.1712], ["Ca", "2e", 0.6152, 0.25, 0.8544], ["Ca", "2e", 0.8177, 0.25, 0.4425], ["Si", "2e", 0.2507, 0.25, 0.8476], ["Si", "2e", 0.4157, 0.25, 0.4449], ["N", "2e", 0.0691, 0.25, 0.6742], ["N", "2e", 0.1868, 0.25, 0.0082]], "relaxed_in": "r²SCAN", "starting_structure": "a guess, made by putting other elements into a known structure and scaling its cell"}, "ground_state": {"method": "r²SCAN", "program": "dft", "energy_above_hull_meV_per_atom": 87, "magnetic_order": "none"}, "notes_on_the_results": {"notes": ["The free electrons' plasma energy is 2.52 eV (4.3 along b, 0.7 nearly perpendicular to the ab plane and 0.6 at 3° from a). The plasmon is given for light polarised in the direction in which the crystal conducts best. With the transitions between bands, the lowest plasmon lies at 1.44 eV, where that polarisation's ε₁ rises through zero and ε₂, with the free electrons' part, is 1.7.", "Up to 8 eV, the mean ε₂ of the transitions between bands has a local peak of 8.3 at 3.5 eV. For light polarised in the direction in which the crystal conducts best, the ε₂ of the transitions between bands is already over 1 at 0.3 eV, the lowest energy that is looked at, so no onset is given. But it falls under 1 higher up. Counting only energies below 5 eV, it stays there longest from 0.41 eV, and that stretch ends at 1.31 eV. It is over 1 at the plasmon, so no clear window, in which it would stay under 1, opens there.", "Between 0.5 and 5 eV, a small sphere of it in water absorbs with its most prominent peak at 1.24 eV, where its cross-section for each volume is 24 μm² per μm³ and ε is −3.4 + 1.9i for the polarisation that absorbs most. By 5 eV that cross-section has risen further, to 52. The sphere's plasmon needs ε₁ near −3.5 and a small ε₂.", "From 0.3 eV, the lowest energy that is looked at, to 1.32 eV the crystal is hyperbolic: ε₁ is negative for one polarisation and positive for another, and in both larger in size than ε₂. The loss matters least at 0.72 eV, where ε is −26 + 5.4i along b and 7.3 + 1.4i at 42° from a. Its upper end is set by the negative ε₁, and just beyond it ε is −1.7 + 1.8i along b.", "Its free electrons move almost only along one direction. Such a metal often opens a gap by a Peierls distortion, which needs a larger cell or less symmetry than the relaxation allows."]}, "run_times": {"this_property": ["r²SCAN single point with independent-particle optics (14 atoms, 240 k-points, 120-point k-mesh for the optics, 156 bands, k·p interpolation between the k-points): 42 s on 16 vCPUs (AMD EPYC)."]}}